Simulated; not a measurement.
{"formula": "C6H11Cd2Cl5N2O3", "space_group": "P-1", "property": "band gap", "method": {"name": "HSE06, without phonons or spin–orbit coupling, but for the values that name the coupling", "program": "dft", "known_error": "In our tests on crystals other than halides to which it gave 4 to 6 eV, HSE06 missed 14 measured band gaps by 0.4 eV on average, nearly always too narrow, and 28 edges of absorption by as much, either way."}, "notes": ["Coordinates of k are in the reciprocal axes of the conventional cell."], "structure": {"cell": {"a": 7.478, "b": 10.089, "c": 10.269, "alpha": 73.44, "beta": 81.41, "gamma": 84.9}, "sites": [["N", "2i", 0.1843, 0.1914, 0.4764], ["N", "2i", 0.2366, -0.0084, 0.4371], ["H", "2i", -0.0118, 0.1005, 0.0844], ["H", "2i", 0.0348, 0.3546, 0.5345], ["H", "2i", 0.106, 0.3867, 0.3563], ["H", "2i", 0.1603, 0.1666, 0.2775], ["H", "2i", 0.2354, 0.132, 0.6866], ["H", "2i", 0.2154, 0.7886, 0.4323], ["H", "2i", 0.1855, 0.0562, 0.0314], ["H", "2i", 0.1936, 0.9179, 0.2751], ["H", "2i", 0.3033, 0.8748, 0.6364], ["H", "2i", 0.3781, 0.5703, 0.5118], ["H", "2i", 0.4096, 0.8711, 0.3314], ["Cd", "2i", 0.1517, 0.3511, 0.955], ["Cd", "2i", 0.3489, 0.6714, 0.0328], ["C", "2i", 0.1459, 0.3384, 0.458], ["C", "2i", 0.1893, 0.1237, 0.3814], ["C", "2i", 0.2305, 0.0999, 0.5958], ["C", "2i", 0.264, 0.974, 0.571], ["C", "2i", 0.2657, 0.8853, 0.3641], ["C", "2i", 0.3103, 0.4073, 0.4731], ["O", "2i", 0.1158, 0.1188, 0.0804], ["O", "2i", 0.2672, 0.5263, 0.4983], ["O", "2i", 0.4634, 0.3537, 0.4635], ["Cl", "2i", 0.0626, 0.6763, 0.2081], ["Cl", "2i", 0.1333, 0.6245, 0.8583], ["Cl", "2i", 0.3106, 0.9265, 0.9096], ["Cl", "2i", 0.3618, 0.3866, 0.1282], ["Cl", "2i", 0.4359, 0.316, 0.7975]], "relaxed_in": "r²SCAN+rVV10", "starting_structure": "a measured one from the Crystallography Open Database"}, "values": {"band_gap_eV": 5.57, "gap_type": "direct", "valence_top_at": "Γ", "conduction_bottom_at": "Γ", "least_direct_gap_eV": 5.57, "band_gap_with_spin_orbit_eV": 5.56}, "ground_state": {"method": "r²SCAN+rVV10", "program": "dft", "energy_above_hull_meV_per_atom": 146, "band_gap_eV": 4.72, "magnetic_order": "none"}, "notes_on_the_results": {"notes": ["The valence bands are as high at the zone-boundary point k = (0, 0, 0.5), to within 0.01 eV.", "The gap with spin–orbit coupling is HSE06's, less the 0.01 eV that the coupling takes from the gap in r²SCAN on this structure.", "The remaining notes are on the crystal's structure and ground state.", "Its volume ends 5% smaller than in the measured structure from which it began. The calculation leaves out thermal and zero-point expansion."]}, "run_times": {"this_property": ["HSE06 single point with band energies (58 atoms, 8 k-points, bands at 4 k-points): 34 s on 32 vCPUs (AMD EPYC).", "r²SCAN single point, 2 runs (58 atoms): 6 s (12 k-points) and 25 s (60 k-points) on 16 vCPUs (AMD EPYC).", "r²SCAN single point with band energies, 2 runs (58 atoms, 12 k-points): 18 s (bands at 23 k-points) and 31 s (bands at 66 k-points) on 16 vCPUs (AMD EPYC).", "r²SCAN+SOC single point with band energies (58 atoms, 12 k-points, with a search for the band edges over many further k-points): 43 s on 16 vCPUs (AMD EPYC).", "Together these used 51 vCPU-minutes.", "Of these, the runs added for a study of the band edges with spin–orbit coupling (methods run: r²SCAN, r²SCAN+SOC) used 33 vCPU-minutes.", "A calculation may also rest on runs that weren't added for it."]}}